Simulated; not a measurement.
{"formula": "Ba3InBi", "space_group": "C2/m", "property": "band gap", "method": {"name": "HSE06, without phonons or spin–orbit coupling", "program": "dft", "known_error": "In our tests HSE06 closed several narrow gaps, of up to 0.3 eV, and an optical one of 0.75 eV. A zero can also be false where the real crystal has a lower symmetry."}, "structure": {"cell": {"a": 12.726, "b": 5.427, "c": 12.291, "beta": 98.31}, "sites": [["Ba", "4i", 0.0966, 0, 0.3959], ["Ba", "4i", 0.2602, 0, 0.7275], ["Ba", "4i", 0.4021, 0, 0.0984], ["In", "4i", 0.4082, 0, 0.4109], ["Bi", "4i", 0.123, 0, 0.1114]], "relaxed_in": "r²SCAN+rVV10", "starting_structure": "a calculated one from the Alexandria database"}, "values": {"band_gap_eV": 0.0, "band_gap_with_spin_orbit_eV": null}, "ground_state": {"method": "r²SCAN+rVV10", "program": "dft", "energy_above_hull_meV_per_atom": 123, "band_gap_eV": 0.0, "band_gap_with_spin_orbit_eV": 0.0, "magnetic_order": "none"}, "notes_on_the_results": {"notes": ["HSE06 with spin–orbit coupling wasn't run, since so plain a metal would have no gap with it either."]}, "run_times": {"this_property": ["HSE06 single point with band energies (10 atoms, 50 k-points, bands at 11 k-points): 23 s on 32 vCPUs (Intel Xeon)."]}}